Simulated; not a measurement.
{"formula": "Tl2UF6", "space_group": "Immm", "property": "effective masses", "method": {"name": "r²SCAN+U without spin–orbit coupling or phonons, as the bare bands' conductivity masses, averaged over each edge's carriers at 300 K", "program": "The DFT code and BoltzTraP2 26.3.1"}, "notes": ["A carrier's mass is the harmonic mean over directions.", "The distance to the next band is the least at one k-point, among the states within 0.1 eV of the edge.", "A density-of-states mass is that of one band with both spins which would hold as many carriers.", "The moments are held in their order, which a real crystal may have lost at 300 K. Another order, even of nearly the same energy, can halve or double a heavy mass.", "Values are capped at 50 mₑ. A heavier mass is only rough, and the interpolation's noise can make it far too light.", "These masses can depend strongly on the U, and with the same U two codes differed by a quarter in one of our tests. Real carriers in such a crystal may hop as small polarons, which are left out.", "In reality an actinide's 5f bands are much changed by spin–orbit coupling and by correlation, which are left out, so the figures for any edge that is made of them are only a rough guide.", "Coordinates of k are in the reciprocal axes of the conventional cell.", "The remaining notes are on the crystal's structure and ground state.", "The ground state's moments on uranium are the spins alone, without the orbital moments that spin–orbit coupling brings. The real moments on uranium, and their order, may be quite different, or they may vanish.", "In our tests on UO₂, CeO₂ and CeF₃, the gap in r²SCAN+U was about 1 to 3 eV too narrow (against the measured gaps in Chen and Kaltsoyannis, J. Phys. Chem. C 126, 11426, 2022; Lukens et al., Chemical Science, 2023; and Itoh et al., Journal of Luminescence, 2009).", "With spin–orbit coupling a gap in r²SCAN+U is usually too narrow, so it needn't be nearer the real one than the gap without.", "r²SCAN+U can choose the wrong magnetic order, or give one to a crystal that really has none."], "caution": "Some of these results are doubtful; see the notes after them.", "values": {"electron_mass_mₑ": 37, "electron_masses_by_direction_mₑ": {"along a": 14, "along b": "over 50", "along c": "over 50"}, "electron_density_of_states_mass_mₑ": 16, "effective_density_of_conduction_states_at_300_K_per_cm3": 1.5e+21, "conduction_bottom_at": "zone-boundary point k = (0, 0.5, 0.5)", "distance_to_the_next_conduction_band_of_its_spin_eV": 0.01, "distance_to_the_conduction_bottom_of_the_other_spin_eV": 0.91, "hole_mass_mₑ": 6.8, "hole_masses_by_direction_mₑ": {"along a": 4.7, "along c": 8.5, "along b": 9.1}, "hole_density_of_states_mass_mₑ": 3.1, "effective_density_of_valence_states_at_300_K_per_cm3": 1.4e+20, "valence_top_at": "Γ", "distance_to_the_next_valence_band_of_its_spin_eV": 0.21, "distance_to_the_valence_top_of_the_other_spin_eV": 2.06}, "structure": {"cell": {"a": 4.147, "b": 6.436, "c": 12.829}, "sites": [["Tl", "4i", 0, 0, 0.3336], ["U", "2a", 0, 0, 0], ["F", "4h", 0, 0.309, 0.5], ["F", "8l", 0, 0.2164, 0.1341]], "relaxed_in": "r²SCAN+U (U = 1 eV on uranium)", "starting_structure": "a calculated one, made by putting other elements into a structure from the Materials Project or the Crystallography Open Database and relaxing it with the learned potential PET-OMat"}, "ground_state": {"method": "r²SCAN+U", "program": "dft", "energy_above_hull_meV_per_atom": 6, "magnetic_order": "ferromagnetic", "kind_of_order_is_decided_in_this_method": false}, "notes_on_the_results": {"notes": ["Electrons, whose edge lies at the zone-boundary point k = (0, 0.5, 0.5): 13.6 mₑ along a, 150 along b and 910 along c, with a harmonic mean of 36.8. Their density-of-states mass, that of one band with both spins which would hold as many carriers as all their valleys do, is 15.6 mₑ. At the edge's own wavevector, the next band of its spin lies 0.09 eV higher. Among the states within 0.1 eV of the edge, that vertical distance falls to about 0.01 eV. The other spin's edge lies about 0.91 eV higher.", "The gap of these bands, 1.89 eV, is well under HSE06's, 3.40, so their edges may be other states than the real ones, or have other shapes.", "The remaining notes are on the crystal's structure and ground state.", "The magnetic order is undecided, since the lowest states are too close to rank with confidence."], "on_the_method": {"known_error": "We have no test on magnets or on bands as narrow as its electrons' and holes', whose masses depend strongly on the functional and the U, and whose real carriers often hop as small polarons."}}, "run_times": {"this_property": ["r²SCAN+U single point with band energies, 4 runs (9 atoms, 240 k-points, spin-polarised): from 16 s (bands at 75 k-points) to 28 s (bands at 320 k-points) on 16 vCPUs (AMD EPYC), summing to 84 s.", "r²SCAN+U single point with band energies (9 atoms, 240 k-points, bands at 1 k-point, spin-polarised): 30 s on 4 vCPUs (AMD EPYC).", "BoltzTraP2, band interpolation and Boltzmann transport (9 atoms, 4 bands, 100 irreducible k-points): 6 s on 4 vCPUs (Intel Xeon).", "Together these used 25 vCPU-minutes."]}}